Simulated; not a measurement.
{"material": "amorphous C₃₈H₃₃Si₂₉ at 2.379 g/cm³", "family": "covalent amorphous films", "design": {"base": "C", "second": "Si", "second_percent": 29, "third": "H", "third_percent": 33, "fourth": null, "fourth_percent": 0, "packing": 102}, "nominal_atomic_percent": {"C": 38.0, "H": 33.0, "Si": 29.0}, "method": "One cell of this glass, which learned potentials quenched from the melt and DFT then relaxed. One cell's values scatter about the glass's. Springs hindered gas molecules from forming while it was hot, and where there is Si they also hinder any O from bonding to C or H. The density is an input. So fast a quench leaves far more dangling bonds than a real film has, and the composition may really crystallise or unmix. VASP then calculated the cells in r²SCAN+rVV10 at one k-point, without spin. A cell counts as relaxed if no force is over 0.15 eV/Å. A learned potential proposes how the ions follow a strain or a field, and directions in which it slides are pinned. That can leave one cell's modulus a fifth too high. The moduli are Voigt's averages, an upper bound. Neighbours are counted within 0.4 Å of the sum of their covalent radii but not across four-membered rings, and their means are over the atoms other than hydrogen. The mean bond length averages each kind of bond's median, and leaves out bonds to hydrogen. The formation energy is from the elements' crystals and molecules, whose runs had their own cutoff and k-meshes, with no correction. The electrons' responses are plain r²SCAN's. The spectrum is of independent electrons on a finer mesh, with the empty bands raised by HSE06's shift. The index is at 633 nm, from ε∞ in a finite field, with that spectrum's dispersion. A defect's absorption can pull a cell's index below √ε∞.", "check_against_measurements": {"summary": "Against measurements on deposited films, at their measured densities, this method's mean error, and its root-mean-square error in a change, were: Young's modulus 15% high and 31% (9 cases, and 4 with no value); index 31% high and 76% (10 cases, and 7 with no value); dielectric constant κ 4% low and 23% (13 cases, and 1 with no value). Over amorphous materials of all sorts, they were 1% high and 2% for 50 bond lengths, and 1% high and 13% for 53 coordination numbers. The index did no better than predicting no change. No formation energy or thermal conductivity was compared.", "properties": {"Young's modulus": {"bar": "missed, with an error in a change of 31%, against a bar of 22% and 143% for predicting no change", "least_change_taken_as_resolved": "37%"}, "dielectric constant κ": {"bar": "missed, with an error in a change of 23%, against a bar of 15% and 40% for predicting no change", "least_change_taken_as_resolved": "27%"}, "mean bond length": {"bar": "missed, with an error in a change of 2.7% among films, against a bar of 2% and 22% for predicting no change", "least_change_taken_as_resolved": "4%"}, "mean coordination number": {"bar": "missed, with an error in a change of 13% (15% among films), against a bar of 10% and 69% for predicting no change", "least_change_taken_as_resolved": "17%"}}, "failed": {"refractive index": "an error in a change of 76%, against a bar of 3.5% and 18% for predicting no change"}}, "atoms_in_the_cell": {"C": 50, "H": 44, "Si": 38}, "density_g_per_cm3": 2.379, "youngs_modulus_gpa": 172.187, "mean_coordination": 4.045, "mean_bond_length_angstrom": 1.876, "formation_energy_ev_per_atom": -0.003, "pressure_gpa": 2.24, "static_dielectric_constant": 7.576, "refractive_index": 2.374, "bulk_modulus_gpa": 107.982, "shear_modulus_gpa": 69.755, "electronic_dielectric_constant": 5.228, "hse06_gap_between_levels_at_gamma_ev": 1.784, "failures": [], "structure_from_the_learned_potential": {"cubic_cell_side_angstrom": 10.612, "positions_angstrom": {"C": [[7.596, 7.91, 2.323], [1.277, 6.382, 5.174], [3.076, 8.134, 3.413], [6.753, 0.749, 5.658], [1.808, 8.627, 6.783], [3.012, 2.881, 2.72], [5.495, 6.128, 2.585], [9.295, 7.413, 10.601], [1.781, 1.028, 7.301], [0.831, 1.503, 4.186], [1.149, 9.351, 5.535], [0.633, 6.287, 8.842], [7.929, 6.269, 8.269], [7.205, 2.876, 7.679], [2.812, 3.936, 7.413], [7.801, 6.326, 4.829], [5.191, 3.485, 1.097], [9.408, 3.7, 5.255], [7.654, 9.277, 1.974], [10.563, 2.994, 8.878], [10.537, 6.663, 5.863], [7.557, 0.001, 8.561], [8.566, 1.386, 3.482], [7.664, 9.511, 0.453], [3.11, 6.881, 0.356], [0.057, 8.112, 0.391], [6.484, 3.575, 4.158], [8.872, 9.235, 4.807], [4.843, 8.902, 1.53], [10.104, 8.953, 7.955], [2.413, 9.627, 9.642], [5.013, 0.629, 10.491], [3.581, 0.312, 4.746], [0.029, 7.579, 2.972], [7.793, 1.947, 0.553], [9.56, 0.987, 6.528], [7.115, 8.514, 6.944], [5.913, 8.837, 4.262], [2.493, 2.145, 10.127], [3.612, 4.054, 3.509], [5.404, 5.951, 6.609], [5.379, 8.397, 9.314], [10.303, 0.56, 9.733], [10.605, 8.501, 1.845], [0.183, 2.244, 1.604], [8.107, 8.288, 10.202], [10.31, 9.892, 2.1], [2.58, 0.336, 1.854], [8.656, 4.308, 2.423], [5.634, 1.007, 2.747]], "H": [[5.736, 0.834, 6.035], [4.136, 8.455, 6.028], [9.283, 4.811, 10.168], [1.834, 4.173, 6.997], [9.064, 6.82, 0.873], [0.251, 6.557, 2.651], [0.813, 4.316, 3.373], [6.198, 2.726, 8.075], [9.572, 4.852, 2.187], [9.175, 3.804, 6.315], [10.34, 4.245, 5.118], [3.819, 10.045, 7.357], [2.675, 8.044, 6.501], [3.124, 7.302, 8.39], [9.505, 3.218, 8.981], [2.1, 6.142, 5.852], [3.031, 4.971, 3.357], [3.14, 4.752, 8.056], [6.091, 6.153, 1.659], [6.269, 6.066, 10.494], [7.76, 3.42, 8.436], [7.793, 2.814, 10.489], [5.666, 4.106, 0.33], [3.596, 3.869, 4.585], [0.737, 5.536, 0.836], [1.156, 5.42, 8.452], [5.919, 3.746, 5.082], [7.67, 7.236, 1.488], [5.416, 4.91, 6.925], [5.194, 1.038, 9.493], [3.516, 5.935, 10.584], [7.111, 3.555, 6.838], [9.976, 10.31, 1.146], [5.194, 10.527, 7.448], [0.439, 3.882, 8.512], [10.037, 5.751, 6.184], [4.752, 6.484, 7.301], [4.242, 0.839, 5.439], [7.912, 4.705, 1.726], [4.929, 6.001, 5.626], [3.508, 3.895, 6.576], [4.283, 1.86, 8.043], [2.61, 4.53, 0.711], [1.223, 5.564, 4.461]], "Si": [[1.841, 0.524, 5.412], [0.428, 9.481, 9.648], [9.741, 1.893, 4.894], [3.779, 1.214, 3.095], [5.977, 9.782, 2.714], [7.147, 6.654, 6.67], [1.224, 6.663, 0.003], [3.257, 9.392, 2.169], [9.331, 7.425, 4.56], [1.441, 7.961, 4.231], [4.101, 7.201, 1.985], [2.871, 2.27, 8.233], [3.318, 3.268, 0.87], [8.853, 10.175, 3.212], [10.025, 9.792, 6.198], [6.063, 9.538, 8.027], [8.356, 8.879, 8.356], [7.798, 1.187, 7.147], [6.822, 1.717, 4.053], [6.81, 7.073, 9.539], [0.049, 1.365, 7.969], [0.467, 7.52, 7.44], [7.142, 9.522, 5.439], [5.762, 9.553, 0.066], [0.836, 0.674, 2.454], [2.463, 9.996, 7.834], [3.12, 0.485, 0.017], [5.313, 4.304, 2.842], [1.205, 2.954, 3.02], [6.617, 7.194, 3.675], [4.17, 9.073, 4.712], [0.593, 2.105, 10.401], [5.958, 1.777, 1.053], [8.358, 0.445, 10.16], [9.386, 6.008, 9.299], [8.094, 4.536, 4.209], [8.945, 2.472, 1.978], [3.555, 8.068, 9.575]]}}, "structure_relaxed_by_dft": {"cubic_cell_side_angstrom": 10.612, "positions_angstrom": {"C": [[7.572, 7.91, 2.27], [1.29, 6.297, 5.291], [3.087, 8.11, 3.477], [6.764, 0.757, 5.638], [1.832, 8.616, 6.795], [3.034, 2.869, 2.718], [5.496, 6.144, 2.57], [9.328, 7.453, 0.07], [1.789, 1.025, 7.306], [0.83, 1.542, 4.188], [1.16, 9.339, 5.545], [0.624, 6.277, 8.835], [7.995, 6.502, 8.251], [7.203, 2.868, 7.668], [2.782, 3.929, 7.428], [7.828, 6.351, 4.799], [5.194, 3.502, 1.081], [9.411, 3.703, 5.238], [7.65, 9.25, 1.927], [10.534, 3.003, 8.875], [10.52, 6.645, 5.892], [7.602, 10.574, 8.545], [8.565, 1.371, 3.455], [7.679, 9.52, 0.448], [3.121, 6.869, 0.362], [0.11, 8.118, 0.366], [6.491, 3.572, 4.132], [8.884, 9.238, 4.794], [4.69, 8.945, 1.525], [10.119, 8.953, 7.956], [2.413, 9.618, 9.639], [4.993, 0.641, 10.49], [3.583, 0.327, 4.738], [0.139, 7.565, 3.023], [7.794, 1.949, 0.538], [9.567, 0.988, 6.514], [7.063, 8.543, 6.898], [5.908, 8.847, 4.235], [2.489, 2.138, 10.131], [3.615, 4.055, 3.507], [5.432, 5.906, 6.606], [5.386, 8.41, 9.301], [10.307, 0.568, 9.733], [0.4, 8.573, 1.84], [0.18, 2.312, 1.601], [8.104, 8.292, 10.255], [10.368, 9.921, 2.113], [2.555, 0.317, 1.882], [8.644, 4.321, 2.407], [5.635, 0.998, 2.723]], "H": [[5.746, 0.801, 6.026], [4.175, 8.519, 6.044], [9.216, 4.803, 10.118], [1.793, 4.126, 7.01], [9.139, 6.865, 0.977], [0.357, 6.54, 2.687], [0.856, 4.371, 3.373], [6.175, 2.706, 8.02], [9.565, 4.858, 2.154], [9.191, 3.805, 6.306], [10.349, 4.242, 5.08], [3.843, 10.03, 7.358], [2.713, 8.057, 6.506], [3.155, 7.252, 8.386], [9.46, 3.138, 9.005], [2.069, 6.064, 6.024], [3.031, 4.974, 3.351], [3.083, 4.77, 8.06], [6.079, 6.167, 1.634], [6.213, 6.009, 10.401], [7.73, 3.407, 8.456], [7.801, 2.821, 10.475], [5.676, 4.121, 0.313], [3.602, 3.869, 4.588], [0.74, 5.522, 0.81], [1.114, 5.396, 8.432], [5.913, 3.724, 5.056], [7.667, 7.204, 1.461], [5.475, 4.845, 6.861], [5.152, 1.028, 9.477], [3.542, 5.907, 0.027], [7.142, 3.544, 6.815], [9.984, 10.291, 1.155], [5.213, 0.011, 7.543], [0.34, 3.921, 8.496], [9.958, 5.772, 6.228], [4.802, 6.397, 7.355], [4.248, 0.865, 5.42], [7.879, 4.711, 1.72], [4.906, 6.003, 5.645], [3.483, 3.903, 6.589], [4.293, 1.866, 8.046], [2.602, 4.536, 0.743], [1.257, 5.463, 4.588]], "Si": [[1.852, 0.533, 5.408], [0.43, 9.475, 9.634], [9.739, 1.89, 4.878], [3.751, 1.159, 3.059], [5.876, 9.766, 2.675], [7.142, 6.696, 6.625], [1.243, 6.661, 10.594], [2.6, 9.141, 2.016], [9.397, 7.437, 4.521], [1.493, 7.864, 4.323], [4.11, 7.27, 2.022], [2.873, 2.261, 8.248], [3.319, 3.263, 0.864], [8.89, 10.156, 3.194], [10.031, 9.792, 6.204], [6.09, 9.586, 8.04], [8.361, 8.713, 8.321], [7.809, 1.167, 7.141], [6.815, 1.707, 4.028], [6.781, 7.114, 9.569], [0.053, 1.368, 7.963], [0.48, 7.517, 7.444], [7.144, 9.538, 5.401], [5.685, 9.55, 0.09], [0.827, 0.747, 2.436], [2.484, 9.992, 7.831], [3.107, 0.469, 0.062], [5.317, 4.311, 2.827], [1.227, 2.992, 3.026], [6.61, 7.204, 3.671], [4.148, 9.088, 4.694], [0.587, 2.133, 10.401], [5.954, 1.781, 1.033], [8.373, 0.443, 10.132], [9.398, 6.054, 9.337], [8.097, 4.55, 4.199], [8.944, 2.481, 1.964], [3.561, 8.05, 9.569]]}}, "run_times": ["melt and quenches on learned NEPs in LAMMPS, and an anneal on PET-MAD-S 1.6, 6 runs (127 to 132 atoms): 7,314 to 7,699 s each on 4 vCPUs (AMD EPYC).", "r²SCAN+rVV10 relaxation in VASP, 6 runs (127 to 132 atoms): 287 to 860 s each on 16 vCPUs (AMD EPYC).", "r²SCAN response to a field in VASP, with no result: 118 s on 16 vCPUs (AMD EPYC).", "r²SCAN+rVV10 elastic constants in VASP, 6 runs (127 to 132 atoms): 665 to 1,315 s each on 16 vCPUs (AMD EPYC, Intel Xeon).", "HSE06 levels in VASP, 4 runs (127 to 132 atoms): 69 to 365 s each on 16 vCPUs (Intel Xeon).", "r²SCAN optical spectrum in VASP, 4 runs (127 to 132 atoms): 263 to 698 s each on 16 vCPUs (AMD EPYC, Intel Xeon).", "r²SCAN response to a field in VASP, 3 runs (127 to 132 atoms): 691 to 896 s each on 16 vCPUs (AMD EPYC, Intel Xeon).", "r²SCAN+rVV10 force constants in VASP, 3 runs (127 to 132 atoms): 355 to 555 s each on 16 vCPUs (AMD EPYC, Intel Xeon)."]}